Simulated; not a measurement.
{"formula": "LiGdBr4", "space_group": "I4_1/a", "property": "refractive index and optical absorption", "method": {"name": "r²SCAN+rVV10 by independent particles, moved to HSE06's gap, without excitons, local fields, phonons or spin–orbit coupling", "program": "dft", "known_error": "We have no test on magnets, and in our tests on 54 other crystals with direct gaps over 1.2 eV, it missed the refractive index measured below the gap by 3% on average."}, "notes": ["In a magnet one shift for all transitions is crude, and those within an ion's own shell, which colour many such crystals, are missing. r²SCAN+rVV10 misplaces the f levels of Gd, so the transitions from or to them are unreliable.", "The onsets rest on HSE06's gap, which is too narrow in such halides, and leave out excitons, which lower a real edge and so take back part of that error. In our tests on five, that gap lay from 1.5 eV under the measured edge of absorption to 0.3 above it.", "The remaining notes are on the crystal's structure and ground state.", "The gap of a halide in r²SCAN+rVV10 is typically 25 to 35% too narrow, by our tests.", "r²SCAN+rVV10 can choose the wrong magnetic order, or give one to a crystal that really has none."], "caution": "The crystal's structure or ground state is in some doubt; see the notes after the results.", "structure": {"origin_choice": 2, "cell": {"a": 6.822, "c": 13.945}, "sites": [["Li", "4a", 0, 0.25, 0.125], ["Gd", "4b", 0, 0.25, 0.625], ["Br", "16f", 0.1712, 0.0321, 0.7954]], "relaxed_in": "r²SCAN+rVV10", "starting_structure": "a guess, made by putting other elements into another crystal's structure, and relaxing or resizing it with learned potentials"}, "values": {"refractive_index_at_long_wavelengths": 1.89, "electronic_permittivity": 3.55, "refractive_index_at_589_nm": 1.92, "refractive_index_at_589_nm_by_polarisation": {"across c": 1.91, "along c": 1.93}, "birefringence_at_long_wavelengths": 0.018, "birefringence_at_589_nm": 0.02, "abbe_number": 36, "onset_of_direct_absorption_at_1_per_μm_eV": 4.73, "onset_above_band_gap_eV": 0.12, "onset_of_direct_absorption_at_10_per_μm_eV": 4.87, "direct_absorption_at_589_nm_per_μm": 0, "efficiency_of_an_ideal_solar_cell_0.5_μm_thick_by_direct_absorption_percent": 0.0}, "ground_state": {"method": "r²SCAN+rVV10", "program": "dft", "energy_above_hull_meV_per_atom": 33, "magnetic_order": "ferromagnetic", "kind_of_order_is_decided_in_this_method": false}, "notes_on_the_results": {"notes": ["Every transition is moved up by 1.88 eV, which makes the least direct gap 4.67 eV, as in HSE06. The band gap in HSE06 is 4.62 eV, and without a phonon or the flip of a spin nothing is absorbed between the two.", "The transition across r²SCAN+rVV10's least direct gap, at Γ, is weak: its Kane energy 2|p|²/m is 0.03 eV, as a mean over polarisations. That is summed over the 3 transitions within about 0.03 eV of the lowest. The first transition at that point whose mean Kane energy is 1 eV or more lies 1.41 eV higher.", "The polarisations' onsets lie close together: their spread, from where one reaches 1 per μm to where all do, is 0.02 eV.", "Up to 12 eV, the mean ε₂, smoothed by 0.1 eV, has peaks of 0.60 at 4.9 eV, 0.94 at 6.1 eV, 5.4 at 7.9 eV and 5.6 at 8.6 eV.", "The remaining notes are on the crystal's structure and ground state.", "The magnetic order is undecided, since the lowest states are too close to rank with confidence."]}, "run_times": {"this_property": ["HSE06 single point with band energies (12 atoms, 3×3×3 k-mesh, bands at 6 k-points, spin-polarised): 44 s on 16 vCPUs (Intel Xeon).", "r²SCAN+rVV10 single point with independent-particle optics (12 atoms, 128 k-points, 139 bands, k·p interpolation between the k-points, spin-polarised): 57 s on 16 vCPUs (Intel Xeon).", "r²SCAN+rVV10 single point with independent-particle optics (12 atoms, 128 k-points, 1 k-point for the optics, 50 empty bands, spin-polarised): 2.3 min on 16 vCPUs (Intel Xeon).", "Together these used 63 vCPU-minutes."]}}